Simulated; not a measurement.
{"formula": "La6Ge3TeSe2", "space_group": "C2/m", "property": "relaxed structure and formation energy", "method": {"name": "r²SCAN+rVV10", "program": "dft"}, "notes": ["A learned potential took the relaxation's first steps, and DFT finished it. No distortion of lower symmetry was looked for, except any that an order of spins or orbitals brings, so the crystal may be unstable against one.", "The values with spin–orbit coupling rest on a further run, with no atom moved. All the others leave it out.", "The hull is built from a list of measured and predicted phases of these elements, in the same method. Most of those were relaxed by a learned potential and then loosely by DFT, which in a few left the potential's cell as it was.", "A label such as La1 counts that element's sites, in the structure's order.", "Our list of phases has no other structure of this formula, so none was compared."], "caution": "Some of these results are doubtful; see the notes after them.", "values": {"formation_energy_eV_per_atom": -1.604, "energy_above_hull_meV_per_atom": 18, "cohesive_energy_eV_per_atom": 5.39, "band_gap_eV": 0.0, "states_at_fermi_level_per_eV_per_atom": 0.13, "unenhanced_sommerfeld_coefficient_mJ_per_K2_per_mol_of_atoms": 0.3, "density_g_per_cm3": 6.02, "volume_Å3_per_atom": 30.71, "magnetic_order": "none", "formation_energy_with_spin_orbit_eV_per_atom": -1.605, "band_gap_with_spin_orbit_eV": 0.0, "states_at_fermi_level_with_spin_orbit_per_eV_per_atom": 0.13, "dimensions_of_bonding": 3, "is_polar": false, "nearest_neighbours_Å": {"La–Ge": 3.03, "La–Se": 3.16, "La–Te": 3.24}, "neighbours": {"La1": "3 Ge (2 at 3.08 and 1 at 3.09 Å) and 3 Se (1 at 3.16 and 2 at 3.17 Å)", "La2": "3 Ge (1 at 3.03 and 2 at 3.10 Å), 2 Se at 3.18 Å and 1 Te at 3.25 Å", "La3": "3 Ge (2 at 3.03 and 1 at 3.08 Å), 1 Se at 3.18 Å and 2 Te at 3.24 Å", "Ge1": "6 La (4 at 3.03 and 2 at 3.09 Å) [octahedron, angles 86 to 94°]", "Ge2": "6 La (1 at 3.03, 3 at 3.08 and 2 at 3.10 Å) [octahedron, angles 87 to 94°]", "Te": "6 La (4 at 3.24 and 2 at 3.25 Å) [TeLa₆ octahedron, angles 86 to 94°]", "Se": "6 La (1 at 3.16, 2 at 3.17 and 3 at 3.18 Å) [SeLa₆ octahedron, angles 87 to 94°]"}, "lowest_mixture_of_other_formulas": [{"formula": "La3GeSe2", "space_group": "Immm", "share_of_atoms": 0.5, "formation_energy_eV_per_atom": -1.928, "structure_is_from": "OQMD"}, {"formula": "La2GeTe", "space_group": "R-3m", "share_of_atoms": 0.333, "formation_energy_eV_per_atom": -1.494, "structure_is_from": "Alexandria"}, {"formula": "LaGe", "space_group": "Cmcm", "share_of_atoms": 0.167, "formation_energy_eV_per_atom": -0.961, "structure_is_from": "the Materials Project"}], "energy_above_that_mixture_meV_per_atom": 18}, "structure": {"cell": {"a": 19.325, "b": 4.419, "c": 8.881, "beta": 103.57}, "sites": [["La", "4i", 0.1645, 0, 0.0895], ["La", "4i", 0.173, 0, 0.5793], ["La", "4i", 0.4983, 0, 0.7661], ["Ge", "2a", 0, 0, 0], ["Ge", "4i", 0.3343, 0, 0.6682], ["Te", "2c", 0, 0, 0.5], ["Se", "4i", 0.3324, 0, 0.1654]], "relaxed_in": "r²SCAN+rVV10", "before_relaxation": {"source": "a calculated one from the Alexandria database", "space_group": "C2/m", "cell": {"a": 19.361, "b": 4.426, "c": 8.905, "beta": 103.61}, "sites": [["La", "4i", 0.1648, 0, 0.0885], ["La", "4i", 0.1728, 0, 0.5803], ["La", "4i", 0.4989, 0, 0.7654], ["Ge", "2a", 0, 0, 0], ["Ge", "4i", 0.3345, 0, 0.6684], ["Te", "2c", 0, 0, 0.5], ["Se", "4i", 0.3323, 0, 0.1654]]}}, "notes_on_the_results": {"notes": ["The states at the Fermi level are averaged over about 0.1 eV. Its bands overlap so little that this average may be what gives it most of them, so they and the Sommerfeld coefficient are only rough.", "Through its 3 Se, La1 shares edges with 3 La, and corners with 9 La (La–Se–La 87 to 179°). Through its 1 Te and 2 Se, La2 shares edges with 3 La, and corners with 9 La (La–Se/Te–La 87 to 180°). Through its 2 Te and 1 Se, La3 shares edges with 3 La, and corners with 9 La (La–Se/Te–La 86 to 180°). That count leaves out Ge.", "The formation energy is relative to double hcp La, diamond Ge, trigonal Te and trigonal Se.", "No lower state came from starting with parallel spins.", "It has no gap, as the valence and conduction bands overlap, by at least 0.15 eV.", "With spin–orbit coupling it has no gap, as the valence and conduction bands overlap by at least 0.09 eV. Without it there is none, as they overlap by at least 0.15 eV. The two overlaps come from different k-points, so a change in them needn't all be the coupling's.", "Its bands, in r²SCAN+rVV10, touch or overlap only slightly, and that functional can close a real gap."], "on_the_method": {"known_error": "On compounds with a large volume per atom in our tests, it missed measured formation enthalpies by 0.06 eV per atom and volumes by 1.7% on average. Its competing phases and elements may have used any of our builds. Put on one zero, their energies agreed within 0.13 meV per atom in nine of ten, but about one magnetic run in fifty ended in another state."}}, "run_times": {"relaxation_and_ground_state": ["The learned potential PET-MAD, first guess at the structure, which DFT may not use (12 atoms): 14 s on 4 vCPUs (AMD EPYC).", "r²SCAN+rVV10 single point (12 atoms, 24 k-points, spin-polarised): 23 s on 4 vCPUs (AMD EPYC).", "r²SCAN+rVV10 single point, 4 runs (12 atoms): from 10 s (96 k-points, light settings) to 17 s (288 k-points) on 16 vCPUs (AMD EPYC), summing to 56 s.", "r²SCAN+rVV10 relaxation (12 atoms, 120 k-points, 5 steps): 16 s on 16 vCPUs (AMD EPYC).", "r²SCAN+rVV10 single point with band energies, 3 runs (12 atoms, 135 k-points): from 11 s (bands at 26 k-points) to 28 s (bands at 196 k-points) on 16 vCPUs (AMD EPYC), summing to 54 s.", "r²SCAN+rVV10 single point with density of states (12 atoms, 80 k-points, 640-point k-mesh for the density of states): 22 s on 16 vCPUs (AMD EPYC).", "r²SCAN+rVV10+SOC single point with density of states (12 atoms, 80 k-points, 640-point k-mesh for the density of states): 87 s on 16 vCPUs (AMD EPYC).", "r²SCAN+rVV10+SOC single point with band energies (12 atoms, 80 k-points, bands at 14 k-points): 20 s on 16 vCPUs (AMD EPYC).", "Together these used 70 vCPU-minutes."]}}